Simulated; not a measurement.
{"formula": "CaCO3", "space_group": "P321", "property": "relaxed structure and formation energy", "method": {"name": "r²SCAN", "program": "dft", "known_error": "On oxides and halides in our tests, it missed measured formation enthalpies by 0.07 eV per atom and volumes by 1% on average. Its competing phases and elements may have used one too. Put on one zero, their energies agreed within 0.13 meV per atom in nine of ten, but about one magnetic run in fifty ended in another state."}, "notes": ["A learned potential took the relaxation's first steps, and DFT finished it. No distortion of lower symmetry was looked for, except any that an order of spins or orbitals brings, so the crystal may be unstable against one.", "The hull is built from a list of measured and predicted phases of these elements, in the same method. Most of those were relaxed by a learned potential and then loosely by DFT, which in a few left the potential's cell as it was.", "A label such as Ca1 counts that element's sites, in the structure's order.", "The formation energy is relative to fcc Ca, graphite and O₂ molecules.", "The gap in r²SCAN is typically 20 to 30% too narrow, by our tests."], "structure": {"cell": {"a": 4.978, "c": 8.618}, "sites": [["Ca", "1a", 0, 0, 0], ["Ca", "2d", "1/3", "2/3", 0.3347], ["C", "1b", 0, 0, 0.5], ["C", "2d", "1/3", "2/3", 0.8296], ["O", "3f", 0.7417, 0, 0.5], ["O", "6g", 0.077, 0.4063, 0.8297]], "relaxed_in": "r²SCAN", "before_relaxation": {"source": "a calculated one from the Materials Project", "space_group": "C2", "cell": {"a": 8.749, "b": 5.01, "c": 8.745, "beta": 90.74}, "sites": [["Ca", "2a", 0, 0, 0], ["Ca", "4c", 0.1651, 0.4951, 0.3345], ["C", "2b", 0, 0.9919, 0.5], ["C", "4c", 0.17, 0.5026, 0.8308], ["O", "2b", 0, 0.7324, 0.5], ["O", "4c", 0.0415, 0.3725, 0.8325], ["O", "4c", 0.1287, 0.1213, 0.4999], ["O", "4c", 0.1698, 0.7621, 0.8341], ["O", "4c", 0.201, 0.8744, 0.1737]]}}, "values": {"formation_energy_eV_per_atom": -2.425, "energy_above_hull_meV_per_atom": 8, "cohesive_energy_eV_per_atom": 6.07, "band_gap_eV": 5.73, "gap_is_direct": false, "least_direct_gap_eV": 6.0, "density_g_per_cm3": 2.7, "volume_Å3_per_atom": 12.33, "magnetic_order": "none", "dimensions_of_bonding": 3, "is_polar": false, "nearest_neighbours_Å": {"C–O": 1.29, "Ca–O": 2.35}, "neighbours": {"Ca1": "6 O at 2.37 Å [distorted CaO₆ trigonal prism]", "Ca2": "6 O (3 at 2.35 and 3 at 2.36 Å) [CaO₆ octahedron]", "C1": "3 O at 1.29 Å", "C2": "3 O at 1.29 Å", "O1": "1 C at 1.29 Å and 2 Ca at 2.35 Å", "O2": "1 C at 1.29 Å and 2 Ca at 2.36 and 2.37 Å"}, "lowest_mixture_of_other_formulas": [{"formula": "Ca2CO4", "space_group": "Pnma", "share_of_atoms": 0.7, "formation_energy_eV_per_atom": -2.573}, {"formula": "CO2", "space_group": "Pa-3", "share_of_atoms": 0.3, "formation_energy_eV_per_atom": -1.365, "structure_is_from": "the Materials Project"}], "energy_above_that_mixture_meV_per_atom": -215}, "measured": ["Measured on CaCO3 (R-3c): cohesive energy 5.916 eV per atom.", "Measured on CaCO3 (calcite, R-3c): density 2.711 g/cm³ (298 K).", "Measured on CaCO3 (calcite, R-3c): density 2.71 g/cm³ (298 K).", "Measured on CaCO3 (calcite, R-3c): density 2.71 g/cm³ (at STP).", "Measured on CaCO3 (marble (calcite), R-3c): formation enthalpy -1207 kJ/mol (298 K).", "Measured on CaCO3 (phase not stated): formation enthalpy -1207.1 kJ/mol (298 K, polymorph not named, listed separately from calcite).", "Measured on CaCO3 (trigonal, R-3c): formation enthalpy -1207 kJ/mol.", "Measured on CaCO3 (R-3c): volume 12.26 Å³/atom (diffraction).", "Measured on CaCO3 (R-3c): volume 12.27 Å³/atom (diffraction)."], "notes_on_the_results": {"notes": ["The crystal's relaxation began in space group C2 with 15 atoms in the primitive cell, and ended within 0.03 Å of the higher symmetry of space group P321.", "Through its 6 O, each Ca shares corners with 6 Ca (Ca–O–Ca 119°) and 6 C. Through its 3 O, each C shares corners with 6 Ca.", "The crystal lies 8 meV per atom above another structure of this formula, a measured one (COD 9000965) in space group R-3c. That structure has a formation energy of −2.433 eV per atom and 12.3 Å³ per atom, and is listed with 10 atoms in its primitive cell. On its own mesh of k-points, that structure's gap is 5.8 eV in r²SCAN.", "No moments survive from a start with parallel spins.", "The band gap is indirect, from M to A. The least direct gap lies at a point near k = (0, 0.49, 0.26). Here k is in the reciprocal axes of the conventional cell."]}, "run_times": {"relaxation_and_ground_state": ["r²SCAN single point (15 atoms, 48 k-points, spin-polarised): 14 s on 4 vCPUs (AMD EPYC).", "r²SCAN relaxation, 2 runs (15 atoms): 9 s (48 k-points, 7 steps) and 10 s (216 k-points, 2 steps) on 16 vCPUs (AMD EPYC).", "r²SCAN single point with band energies, 2 runs (15 atoms, 48 k-points): 8 s (bands at 80 k-points) and 9 s (bands at 122 k-points) on 16 vCPUs (AMD EPYC).", "r²SCAN single point with band energies, 2 runs (15 atoms, 48 k-points, bands at 11 k-points): 10 to 11 s each on 4 vCPUs (AMD EPYC).", "Together these used 12 vCPU-minutes."]}}